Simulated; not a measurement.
{"molecule": "InMe(nPr)", "what": "The cross section and rate for the ionisation of methyl(propyl)indium by electrons, with its polarisability, in the gas", "formula": "C4H10In", "ligands": {"Me": "methyl", "nPr": "propyl"}, "about": "Each species is calculated as one molecule in vacuum, in its lowest form found. Molecules are chosen to fill series, and some have never been made.", "series": ["The ions of MMe(nPr), in the gas", "The ions of InMeX, in the gas"], "method": {"structure": "The lowest form found of the neutral, a doublet, from starts that the learned potential OrbMol-v2 proposed. It was relaxed in ωB97X-D3(BJ), in PySCF.", "cross_section": "The binary-encounter-Bethe (BEB) model of Kim and Rudd (Phys. Rev. A 50, 3954), a formula with no fitted constant, on the binding and kinetic energies of Hartree–Fock orbitals from PySCF 2.15.1. Those are in def2-TZVP. The level with the largest share (100%) of the orbital that ωB97X-D3(BJ)'s ion lacks is moved to ωB97M-V's vertical ionisation energy, as is any that lies above that, and the others keep Hartree–Fock's energies, which are often too deep. The rates depend strongly on those levels, so they're rougher than the peak. It's the total over all the ions that a collision gives, but leaves out excitation followed by autoionisation. Orbitals of like energies are listed together. Atoms beyond Ne have that basis uncontracted, and SBKJC core potentials, after Huo and Kim (Chem. Phys. Lett. 319, 576). Ionisation from those cores is left out.", "on_G₀W₀'s_levels": "The same sum, on ωB97X-D3(BJ)'s orbitals in that basis, with their binding energies from PySCF's G₀W₀ (density-fitted, by analytic continuation), and with no level moved. Each estimates a band of the photoelectron spectrum, without spin–orbit coupling, though beyond about 20 eV a real band often breaks up into satellites. Levels that DFT puts deeper than 40 eV only keep DFT's energies, and are marked so. A level's make-up is Löwdin's, in the free atoms' orbitals. Each spin has levels of its own, which only roughly stand for the ion's multiplets.", "dipole_and_polarisability": "ωB97M-V without its VV10 term, in PySCF, with all electrons in x2c-TZVPPall and diffuse functions. The polarisability is the electronic part alone, from the dipole in small static fields."}, "checks_against_measurements": ["On 13 measured peak cross sections of main-group molecules (etchants, CO2 and halides of Si, Ga, Ge and Sn), BEB on Hartree–Fock's levels is off by a mean of 1.54 Å² (20.6%), and it misses the limits that were set beforehand (20% in values, 50% in their differences, and 85% of those with the right sign). Its mean signed error is -9.8%, and its largest is 3.71 Å². Its differences between related molecules are 38% off, and 10 of the 11 that are clearly not zero have the right sign. On those 13, BEB on G₀W₀'s levels is off by 22.7%, and misses the limits too. On 7 more (alcohols, oxides of nitrogen and C2H2), which are too few to judge, the two are off by 12.5% and 20.6%, or 16.1% and 19.5% with a rough value for SiMe4.", "The rates, and the cross sections away from the peak, aren't checked.", "On 240 measured photoelectron bands up to 20 eV, of 50 small closed-shell molecules with no metal (matched in order), G₀W₀ is off by a mean of 0.24 eV (1.6%) and at most 1.0 eV, which passes the limit of 3% that was set beforehand. On 58 measured first bands of closed shells, many with heavy atoms, G₀W₀ is off by a mean of 0.15 eV (1.3%) and at most 0.5 eV, which passes the limit of 3% that was set beforehand. Radicals' aren't checked.", "On 16 measured polarisabilities (of hydrides, halides, three metallocenes and OsO4), ωB97M-V is off by a mean of 0.31 Å³ (3.6%), which passes the limit of 6% that was set beforehand, as do its trends. It had no case like this one, so this counts as unchecked."], "vertical_ionisation_energy_eV": {"ωB97M-V": 6.65, "PBE0-D3(BJ)": 6.61, "r²SCAN-D4": 6.65, "B2GP-PLYP-D3(BJ)": 6.59, "CCSD(T)": 6.61}, "Hartree–Fock_orbitals_[binding_eV,kinetic_eV,electrons]": [[7.1, 21.4, 1, "moved to the ionisation energy"], [8.8, 30.2, 1], [9.8, 31.8, 1], [12.0, 24.6, 1], [12.8, 28.6, 2], [13.0, 31.1, 3], [13.7, 28.0, 2], [14.4, 25.5, 4], [14.7, 27.8, 2], [16.2, 25.6, 2], [16.8, 23.2, 2], [21.3, 33.7, 2], [24.4, 39.7, 3], [24.7, 39.4, 1], [27.3, 118.3, 10], [28.6, 40.6, 2], [96.7, 89.6, 6], [144.0, 59.7, 2], [305.1, 436.0, 8]], "BEB_cross_section_Å²": {"8 eV": 0.308, "10 eV": 0.863, "12 eV": 1.54, "15 eV": 3.04, "20 eV": 6.45, "30 eV": 11.1, "50 eV": 15.0, "70 eV": 15.8, "100 eV": 15.3, "200 eV": 12.1, "500 eV": 7.2, "1000 eV": 4.4}, "its_peak": {"eV": 72, "Å²": 15.8}, "BEB_rate_coefficient_for_Maxwellian_electrons_m³_per_s": {"kT = 2 eV": {"value": 1e-15, "with_the_methods'_highest_and_lowest_ionisation_energies": [1e-15, 1.1e-15]}, "kT = 3 eV": {"value": 5.4e-15, "with_the_methods'_highest_and_lowest_ionisation_energies": [5.4e-15, 5.5e-15]}, "kT = 5 eV": {"value": 2.6e-14, "with_the_methods'_highest_and_lowest_ionisation_energies": [2.6e-14, 2.7e-14]}, "kT = 10 eV": {"value": 1.2e-13, "with_the_methods'_highest_and_lowest_ionisation_energies": [1.2e-13, 1.2e-13]}}, "on_G₀W₀'s_levels": {"G₀W₀_levels_[binding_eV,kinetic_eV,electrons,make-up]": [[6.8, 24.0, 1, "42% In 5p, 23% In 5s"], [8.5, 31.5, 1, "72% C 2p"], [9.1, 32.8, 1, "73% C 2p"], [11.8, 27.1, 1, "50% C 2p, 31% H 1s"], [12.0, 30.8, 3, "61% C 2p, 31% H 1s"], [12.1, 33.8, 1, "73% C 2p, 23% H 1s"], [12.4, 27.9, 1, "52% C 2p, 26% H 1s"], [12.9, 27.6, 2, "58% C 2p, 26% H 1s"], [13.6, 26.7, 5, "60% C 2p, 36% H 1s"], [13.8, 28.8, 1, "68% C 2p, 28% H 1s"], [15.1, 26.2, 2, "68% C 2p, 27% H 1s"], [15.6, 23.6, 2, "66% C 2p, 27% H 1s"], [19.1, 34.9, 2, "35% H 1s, 32% C 2s"], [21.4, 44.6, 3, "44% C 2s, 33% H 1s"], [21.7, 43.1, 1, "45% C 2s, 29% H 1s"], [23.8, 115.9, 10, "94% In 4d"], [24.7, 38.1, 2, "60% C 2s, 24% H 1s"], [84.5, 89.9, 6, "100% In 4p", "DFT's"], [127.6, 60.5, 2, "99% In 4s", "DFT's"], [279.2, 435.5, 8, "99% C 1s", "DFT's"]], "BEB_cross_section_Å²": {"8 eV": 0.243, "10 eV": 0.843, "12 eV": 1.53, "15 eV": 3.53, "20 eV": 7.36, "30 eV": 12.7, "50 eV": 16.8, "70 eV": 17.5, "100 eV": 16.9, "200 eV": 13.4, "500 eV": 7.89, "1000 eV": 4.81}, "its_peak": {"eV": 70, "Å²": 17.5}, "BEB_rate_coefficient_for_Maxwellian_electrons_m³_per_s": {"kT = 2 eV": 1e-15, "kT = 3 eV": 5.8e-15, "kT = 5 eV": 2.9e-14, "kT = 10 eV": 1.3e-13}, "agreement": "Its first level, at 6.79 eV, is 2% above ωB97M-V's vertical ionisation energy. Its peak is 11% above that on Hartree–Fock's levels, and its rate at kT = 3 eV is 7% above theirs."}, "in_ωB97M-V": {"dipole_moment_D": 0.51, "mean_polarisability_Å³": 15.3}, "atoms_in_ωB97X-D3(BJ)_Å": "In 0.000 0.000 0.000; C 1.566 1.435 0.511; H 1.722 2.148 -0.315; H 2.513 0.908 0.708; H 1.297 1.995 1.421; C 1.321 0.028 -3.168; C 0.039 0.840 -2.976; C -0.930 0.194 -1.981; H 1.991 0.484 -3.913; H 1.092 -0.998 -3.501; H 1.893 -0.050 -2.224; H 0.304 1.857 -2.636; H -0.451 0.972 -3.959; H -1.258 -0.798 -2.333; H -1.842 0.802 -1.852", "run_times": ["ωB97X-D3(BJ) relaxations of a neutral species, with its vibrations, and its single points in four functionals and with spin–orbit coupling, and its ions at that structure, its Hartree–Fock orbitals and its dipole in small fields, in PySCF (15 atoms): 619 s on 8 vCPUs (AMD EPYC).", "ωB97X-D3(BJ) single points of a neutral and its cation, with the neutral's Hartree–Fock orbitals and G0W0 levels, in PySCF (15 atoms): 106 s on 4 vCPUs (Intel Xeon)."]}